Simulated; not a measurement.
{"formula": "RbLi2VSe4", "space_group": "I-42m", "property": "band gap", "method": {"name": "HSE06, without phonons or spin–orbit coupling, but for the values that name the coupling", "program": "dft", "known_error": "We have no test on such crystals, and in our tests on other compounds of early transition metals HSE06 was usually wider than the measured gap, mostly an edge of absorption, by 0.4 to 1.0 eV."}, "notes": ["Coordinates of k are in the reciprocal axes of the conventional cell."], "values": {"band_gap_eV": 1.84, "gap_type": "direct", "valence_top_at": "zone-boundary point k = (0, 0, 1)", "conduction_bottom_at": "zone-boundary point k = (0, 0, 1)", "least_direct_gap_eV": 1.84, "band_gap_with_spin_orbit_eV": 1.78}, "structure": {"cell": {"a": 6.952, "c": 8.695}, "sites": [["Rb", "2a", 0, 0, 0], ["Li", "4d", 0, 0.5, 0.25], ["V", "2b", 0, 0, 0.5], ["Se", "8i", 0.1881, 0.1881, 0.3467]], "relaxed_in": "r²SCAN+rVV10", "starting_structure": "a calculated one from the Alexandria database"}, "ground_state": {"method": "r²SCAN+rVV10", "program": "dft", "energy_above_hull_meV_per_atom": 69, "band_gap_eV": 1.13, "magnetic_order": "none"}, "notes_on_the_results": {"notes": ["The gap with spin–orbit coupling is HSE06's, less the 0.06 eV that the coupling takes from the gap in r²SCAN on this structure."]}, "run_times": {"this_property": ["HSE06 single point with band energies (8 atoms, 75 k-points, bands at 4 k-points): 36 s on 16 vCPUs (Intel Xeon).", "r²SCAN single point, 2 runs (8 atoms): 10 s (75 k-points) and 11 s (192 k-points) on 4 vCPUs (Intel Xeon).", "r²SCAN single point with band energies, 2 runs (8 atoms, 75 k-points): 9 s (bands at 12 k-points) and 24 s (bands at 59 k-points) on 4 vCPUs (Intel Xeon).", "r²SCAN+SOC single point with band energies (8 atoms, 75 k-points, with a search for the band edges over many further k-points): 21 s on 16 vCPUs (Intel Xeon).", "Together these used 19 vCPU-minutes.", "Of these, the runs added for a study of the band edges with spin–orbit coupling (methods run: r²SCAN, r²SCAN+SOC) used 9.2 vCPU-minutes.", "A calculation may also rest on runs that weren't added for it."]}}